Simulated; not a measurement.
{"formula": "PaNpO4", "space_group": "R-3m", "property": "magnetic ground state among collinear orders", "method": {"name": "r²SCAN+U (U = 1 eV on Np)", "program": "dft", "known_error": "Our tests don't give its error for the magnetic order of a compound of Np or Pu, and it can choose the wrong order, or give one to a crystal that really has none."}, "notes": ["The moments are spins alone, and a site's is that within a sphere whose radius is about 0.4 of its atom's shortest bond.", "The values with spin–orbit coupling rest on a further run, with no atom moved and the spins started along c. All the others leave it out. A small change in an actinide's spin doesn't show that the coupling matters little.", "Few compounds of Pa have been made, so a missing competing phase is likelier than usual.", "The moments on neptunium are the spins alone, without the orbital moment, which opposes the spin and is usually as large or larger. The real moments on neptunium, and their order, may be quite different, or they may vanish.", "The ground state's two gaps alone don't show whether spin–orbit coupling has inverted the bands.", "With spin–orbit coupling a gap in r²SCAN+U is usually too narrow, unless the bands are inverted, so it needn't be nearer the real one than the gap without."], "caution": "Some of these results are doubtful; see the notes after them.", "values": {"magnetic_order": "antiferromagnetic", "kind_of_order_is_decided_in_this_method": true, "net_moment_μB_per_formula_unit": 0.0, "site_moments_μB": {"Np": [3.43, -3.43]}, "with_spin_orbit": {"sizes_of_spin_moments_μB": {"Np": 3.28}}, "without_it_on_the_same_k_points": {"sizes_of_spin_moments_μB": {"Np": 3.43}}, "list_of_orders": [{"order": "the ground state's order (spins opposed in 2/3 of the Np–Np pairs at 3.92 Å, 1/3 at 6.64 Å and 2/3 at 6.78 Å)", "energy_meV_per_magnetic_atom": -14.4}, {"order": "spins opposed in 2/3 of the Np–Np pairs at 3.92 Å, 2/3 at 6.64 Å and 1/3 at 6.78 Å", "energy_meV_per_magnetic_atom": -14.3}, {"order": "spins opposed in 2/3 of the Np–Np pairs at 3.92 Å, 2/3 at 6.64 Å and 2/3 at 6.78 Å", "energy_meV_per_magnetic_atom": -14.1}, {"order": "spins opposed in 2/3 of the Np–Np pairs at 3.92 Å, 1/3 at 6.64 Å and 1/3 at 6.78 Å", "energy_meV_per_magnetic_atom": -14.1}, {"order": "parallel spins", "energy_meV_per_magnetic_atom": 0}]}, "structure": {"cell": {"a": 3.915, "c": 18.74}, "sites": [["Pa", "3a", 0, 0, 0], ["Np", "3b", 0, 0, 0.5], ["O", "6c", 0, 0, 0.1166], ["O", "6c", 0, 0, 0.3674]], "relaxed_in": "r²SCAN+U (U = 1 eV on Np)", "starting_structure": "a calculated one from the Alexandria database"}, "ground_state": {"method": "r²SCAN+U", "program": "dft", "energy_above_hull_meV_per_atom": 0}, "notes_on_the_results": {"notes": ["By their coarse meshes of k-points, the list's energies can be several meV off.", "Spins are opposed in 2/3 of the Np–Np pairs at 3.92 Å. The spins form alternating (101) layers, 3.3 Å apart.", "This is the lowest state found from six collinear starts. The list's distances and energies, per Np, are from rougher runs with fewer k-points, on the structure relaxed from parallel spins. With the full k-points, and relaxed only where that promised a gain, this state lies 14.5 meV per Np below parallel spins. Relaxing this order promised next to no gain, so its structure is the one to which the parallel start relaxed. The list leaves out further states, from −1.3 up.", "The electrons with a U may settle in several states, and this is the lowest that a search found in this cell."]}}